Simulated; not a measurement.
{"formula": "K2Zr(BO3)2", "space_group": "R-3m", "property": "point defect", "of": {"defect": "Si on B's site"}, "method": {"name": "HSE06 supercell at one k-point, with the atoms held where r²SCAN left them after a search in PBEsol, and corrected for its size", "program": "VASP 6.6.1, with our DFT code for the band gap and the permittivities, and pydefect 0.10.1 for the correction"}, "notes": ["Charges from +1 to −1 were calculated, in a supercell of 66 atoms whose images lie 10.0 Å apart. There, at one mean-value k-point, away from Γ, VASP relaxed eight defect structures with PBEsol, and then, with r²SCAN, the best at each charge that the defect held. A relaxation stops, often at its first step in the second functional, once it is predicted to gain under 4 meV more in the first or 8 meV in the second, and that gain is counted. One that runs out of steps may have up to 50 meV left. The size correction (after Kumagai and Oba) uses a static permittivity of 7.7 to 9.7 by axis.", "Only the nearest neighbours are listed, so longer bonds may be left out.", "The remaining notes are on the crystal's structure and ground state.", "The gap in r²SCAN is typically 20 to 30% too narrow, by our tests."], "caution": "Some of these results are doubtful; see the notes after them.", "values": {"host_band_gap_eV": 5.3, "stable_charges": [1, -1], "transition_levels": [{"charges": "+1/-1", "above_valence_band_eV": 3.15, "below_conduction_band_eV": 2.15}]}, "structure": {"cell": {"a": 5.297, "c": 17.456}, "sites": [["K", "6c", 0, 0, 0.21], ["Zr", "3a", 0, 0, 0], ["B", "6c", 0, 0, 0.404], ["O", "18h", 0.15, 0.85, 0.5955]], "relaxed_in": "r²SCAN", "starting_structure": "a measured one from the Crystallography Open Database"}, "ground_state": {"method": "r²SCAN", "program": "our DFT code", "energy_above_hull_meV_per_atom": 0, "magnetic_order": "none"}, "notes_on_the_results": {"notes": ["VASP then ran HSE06 on three of the defect's structures and on the perfect cell, with the atoms held. Those are the states that were stable in r²SCAN or might become so, and the hybrid hasn't tested any other charge. The valence-band top is the perfect cell's highest level, moved by r²SCAN's step from its k-point to the true top, and the gap of 5.3 eV is HSE06's by our DFT code.", "As the Fermi level rises through the gap, the defect's charge goes from +1 to −1. (+1/−1) lies 3.15 eV above the valence-band top and 2.15 eV below the conduction-band bottom. It takes more than one electron at once (negative U), and there the charge 0 lies 0.14 eV higher.", "Counting from the valence-band top, the study from r²SCAN's energies, in the same gap, has (+1/−1) at 3.12 eV.", "At a charge of +1, it has 3 O at 1.55 Å, where B had 3 O at 1.38 Å. At a charge of −1, it has 3 O at 1.64 Å, where B had 3 O at 1.38 Å, and lies 0.7 Å off the site.", "HSE06 often makes so wide a gap too narrow, by a few tenths of an eV or, in the widest, by over 2 eV, so levels may lie further from one edge or both than is given, and one just inside the true gap may be missed."], "on_the_method": {"known_error": "Twenty donors' levels were 0.13 eV from measured ones on average, but the eight deeper than 0.1 eV were 0.3 off and the worst 1.2."}}, "run_times": {"this_property": ["Our DFT code, r²SCAN single point (11 atoms, 108 k-points): 6 s on 4 vCPUs (Intel Xeon).", "Our DFT code, HSE06 single point with band energies (11 atoms, 50 k-points, bands at 1 k-point): 9 s on 16 vCPUs (AMD EPYC).", "Our DFT code, r²SCAN single point with band energies (11 atoms, 196 k-points, bands at 4 k-points): 6 s on 4 vCPUs (Intel Xeon).", "Our DFT code, r²SCAN DFPT Γ-point phonons, permittivity and Born charges with their ground state (11 atoms, 108 k-points, further k-points of its own for the field's response): 14 s on 16 vCPUs (Intel Xeon).", "pydefect, finite-size charge corrections, 9 runs: 2 to 4 s each on 4 vCPUs (AMD EPYC), summing to 27 s.", "Its runs, timed or not, include those on the perfect crystal, and the semilocal search for the defect's structures."]}}